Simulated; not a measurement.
{"material": "β-Al₀.₇₅Ga₁.₂₅O₃/β-AlGaO₃ on β-Al₀.₇₅Ga₁.₂₅O₃(−201)", "family": "junctions of β-Ga₂O₃'s alloys", "design": {"substrate": "beta-Al0.75Ga1.25O3", "face": "-201", "first": "beta-Al0.75Ga1.25O3", "second": "beta-AlGaO3"}, "junction": "β-Al₀.₇₅Ga₁.₂₅O₃/β-AlGaO₃ on β-Al₀.₇₅Ga₁.₂₅O₃(−201)", "structure": "β-gallia", "substrate": "β-Al₀.₇₅Ga₁.₂₅O₃", "face": "(−201)", "method": {"program": "dft", "version": "0.2.0 for most permittivities and relaxations of superlattices", "settings": "PAW at 520 eV. Each layer is relaxed in r²SCAN as a strained bulk crystal. Its band edges are those of a dielectric-dependent hybrid, which is PBE0 with its share of exact exchange set once to the inverse of the layer's electronic permittivity in r²SCAN. r²SCAN adds the shifts from a finer k-mesh and from spin–orbit coupling. The potentials at the atoms of an r²SCAN superlattice line up the two layers, whose middles are held while the interfaces relax, and the barriers are the mean of its two interfaces'."}, "check_against_measurements": {"summary": "The barrier for electrons was compared with 10 measured junctions of β-(Al,Ga)₂O₃ on β-Ga₂O₃ (Bhuiyan et al., 2020, 2021 and 2023; Wakabayashi et al., 2018), each a valence offset from photoemission plus measured gaps, with up to 52% Al, which was rounded to eighths. Its mean error was 0.07 eV in a value and 0.12 eV in a change between two junctions, but nine of the ten come from one laboratory and are uncertain by 0.15 to 0.2 eV, and four are on (100), which isn't offered here since its calculated value depends by up to 0.2 eV on where the alloy's cell is cut. The barrier for holes, on which the type of alignment rests, failed its check, and the face's effect, alloys with In or more Al, other substrates and the gaps are unchecked.", "properties": {"barrier for electrons": {"bar": "met", "least_change_taken_as_resolved": "0.2 eV"}}, "failed": {"barrier for holes": "an error in a change of 0.133 eV, against a bar of 0.06 and 0.125 for predicting no change"}}, "warnings": "An alloy is one small ordered cell, the interfaces are undoped, and the atoms don't vibrate. Whether a layer could be grown, or would relax its strain, separate or take another structure, is untested.", "definitions": "The barrier for electrons is the second layer's conduction edge less the first's, and that for holes is the first's valence edge less the second's. Of the four methods, the last is the result, and the only one that the check against measurements speaks of. The substrate only sets the lattice in the plane. Strain is positive under tension, against a lattice that in an alloy is interpolated linearly between calculated ones.", "barriers_from_the_first_layer_into_the_second_eV": {"r²SCAN": {"electrons": 0.242, "holes": 0.004}, "HSE06": {"electrons": 0.229, "holes": 0.012}, "dielectric-dependent hybrid": {"electrons": 0.262, "holes": 0.067}, "that hybrid with spin–orbit coupling": {"electrons": 0.262, "holes": 0.067}}, "calculated_alignment": "between straddling and staggered, as one barrier is under 0.1 eV", "layers": [{"material": "β-Al₀.₇₅Ga₁.₂₅O₃", "is_an_ordered_model_of_an_alloy": true, "strains_along_the_cell_vectors_in_the_plane_percent": [0.0, 0.0], "principal_strains_in_the_plane_percent": [-0.0, 0.0], "strain_along_the_growth_percent": -0.1, "mean_bonds_A": {"Al–O": 1.936, "Ga–O": 1.988, "Ga–O in tetrahedra": 1.843}, "electronic_permittivity_r2scan": 3.45, "share_of_exact_exchange": 0.29, "orbitals_of_the_edges_r2scan": {"valence": {"O 2p": 0.985, "Ga 4p": 0.005}, "conduction": {"O 2s": 0.309, "O 2p": 0.052, "Al 3s": 0.131, "Ga 4s": 0.496, "Ga 4p": 0.011}}, "gap_eV": {"r²SCAN": 3.66, "HSE06": 4.795, "dielectric-dependent hybrid": 5.946, "that hybrid with spin–orbit coupling": 5.946}, "structure_before_relaxing_A": {"symbols": ["O", "O", "O", "O", "O", "O", "O", "O", "O", "O", "O", "O", "Al", "Al", "Al", "Ga", "Ga", "Ga", "Ga", "Ga"], "cell": [[14.530355, 0.0, 0.0], [0.0, 2.991, 0.0], [3.385299, 0.0, 4.632968]], "positions": [[3.248361, 0.0, 1.005354], [10.513539, 1.4955, 1.005354], [12.877612, 0.0, 1.019253], [5.612435, 1.4955, 1.019253], [8.104161, 0.0, 1.227737], [15.369338, 1.4955, 1.227737], [9.811494, 0.0, 3.405232], [2.546316, 1.4955, 3.405232], [5.038042, 0.0, 3.613715], [12.30322, 1.4955, 3.613715], [14.667293, 0.0, 3.627614], [7.402115, 1.4955, 3.627614], [4.960633, 0.0, 0.027798], [12.22581, 1.4955, 0.027798], [12.955022, 0.0, 4.60517], [5.689844, 1.4955, 4.60517], [14.525964, 0.0, 1.783693], [7.260786, 1.4955, 1.783693], [3.389691, 0.0, 2.849275], [10.654869, 1.4955, 2.849275]]}, "structure_after_relaxing_A": {"symbols": ["O", "O", "O", "O", "O", "O", "O", "O", "O", "O", "O", "O", "Al", "Al", "Al", "Ga", "Ga", "Ga", "Ga", "Ga"], "cell": [[14.530355, 0.0, 0.0], [0.0, 2.991, 0.0], [3.400521, 0.0, 4.628432]], "positions": [[3.30967, 0.0, 0.994753], [10.526318, 1.4955, 0.982603], [12.834397, -0.0, 0.978918], [5.634833, 1.4955, 0.960119], [8.169045, 0.0, 1.182758], [15.360986, 1.4955, 1.227506], [9.8053, -0.0, 3.434029], [2.484956, 1.4955, 3.448202], [5.045554, 0.0, 3.590169], [12.34493, 1.4955, 3.650314], [14.651813, -0.0, 3.663766], [7.463234, 1.4955, 3.630323], [4.983233, 0.0, 0.006579], [12.187072, 1.4955, 0.017286], [12.986384, 0.0, 4.624654], [5.713188, 1.4955, 4.613588], [14.468438, -0.0, 1.803399], [7.278857, 1.4955, 1.768512], [3.368653, -0.0, 2.856913], [10.691898, 1.4955, 2.849924]]}}, {"material": "β-AlGaO₃", "is_an_ordered_model_of_an_alloy": true, "strains_along_the_cell_vectors_in_the_plane_percent": [0.47, 0.57], "principal_strains_in_the_plane_percent": [0.47, 0.57], "strain_along_the_growth_percent": -0.47, "mean_bonds_A": {"Al–O": 1.938, "Ga–O in tetrahedra": 1.845}, "electronic_permittivity_r2scan": 3.35, "share_of_exact_exchange": 0.298, "orbitals_of_the_edges_r2scan": {"valence": {"O 2p": 0.98, "Ga 4p": 0.008}, "conduction": {"O 2s": 0.309, "O 2p": 0.057, "Al 3s": 0.202, "Ga 4s": 0.425, "Ga 4p": 0.006}}, "gap_eV": {"r²SCAN": 3.906, "HSE06": 5.036, "dielectric-dependent hybrid": 6.275, "that hybrid with spin–orbit coupling": 6.275}, "structure_before_relaxing_A": {"symbols": ["O", "O", "O", "O", "O", "O", "O", "O", "O", "O", "O", "O", "Al", "Al", "Al", "Al", "Ga", "Ga", "Ga", "Ga"], "cell": [[14.530355, 0.0, 0.0], [0.0, 2.991, 0.0], [3.360468, 0.0, 4.599318]], "positions": [[3.242973, 0.0, 0.998052], [10.508151, 1.4955, 0.998052], [12.87215, 0.0, 1.01185], [5.606972, 1.4955, 1.01185], [8.09758, 0.0, 1.218819], [15.362758, 1.4955, 1.218819], [9.793243, 0.0, 3.380499], [2.528066, 1.4955, 3.380499], [5.018674, 0.0, 3.587468], [12.283851, 1.4955, 3.587468], [14.64785, 0.0, 3.601266], [7.382673, 1.4955, 3.601266], [4.960484, 0.0, 0.027596], [12.225661, 1.4955, 0.027596], [12.93034, 0.0, 4.571722], [5.665162, 1.4955, 4.571722], [14.516404, 0.0, 1.770737], [7.251226, 1.4955, 1.770737], [3.37442, 0.0, 2.82858], [10.639598, 1.4955, 2.82858]]}, "structure_after_relaxing_A": {"symbols": ["O", "O", "O", "O", "O", "O", "O", "O", "O", "O", "O", "O", "Al", "Al", "Al", "Al", "Ga", "Ga", "Ga", "Ga"], "cell": [[14.530355, 0.0, 0.0], [0.0, 2.991, 0.0], [3.405577, 0.0, 4.59195]], "positions": [[3.268785, 0.0, 0.972943], [10.533962, 1.4955, 0.972943], [12.864138, 0.0, 0.967835], [5.598961, 1.4955, 0.967835], [8.156316, 0.0, 1.17697], [15.421494, 1.4955, 1.17697], [9.779616, 0.0, 3.41498], [2.514439, 1.4955, 3.41498], [5.071794, 0.0, 3.624116], [12.336972, 1.4955, 3.624116], [14.667148, 0.0, 3.619007], [7.40197, 1.4955, 3.619007], [4.941636, 0.0, 0.011451], [12.206814, 1.4955, 0.011451], [12.994297, 0.0, 4.580499], [5.729119, 1.4955, 4.580499], [14.522323, 0.0, 1.752957], [7.257146, 1.4955, 1.752957], [3.413609, 0.0, 2.838993], [10.678787, 1.4955, 2.838993]]}}], "superlattice": {"thicknesses_A": {"β-Al₀.₇₅Ga₁.₂₅O₃": 13.9, "β-AlGaO₃": 13.8}, "atoms_held": [1, 4, 7, 10, 13, 16, 19, 22, 25, 28, 31, 34, 37, 40, 43, 46, 49, 52, 55, 58, 61, 64, 67, 70, 73, 76, 79, 82, 85, 88, 91, 94, 97, 100, 103, 106, 109, 112, 115, 118], "structure_before_relaxing_A": {"symbols": ["O", "O", "O", "O", "O", "O", "O", "O", "O", "O", "O", "O", "O", "O", "O", "O", "O", "O", "O", "O", "O", "O", "O", "O", "O", "O", "O", "O", "O", "O", "O", "O", "O", "O", "O", "O", "Al", "Al", "Al", "Al", "Al", "Al", "Al", "Al", "Al", "Ga", "Ga", "Ga", "Ga", "Ga", "Ga", "Ga", "Ga", "Ga", "Ga", "Ga", "Ga", "Ga", "Ga", "Ga", "O", "O", "O", "O", "O", "O", "O", "O", "O", "O", "O", "O", "O", "O", "O", "O", "O", "O", "O", "O", "O", "O", "O", "O", "O", "O", "O", "O", "O", "O", "O", "O", "O", "O", "O", "O", "Al", "Al", "Al", "Al", "Al", "Al", "Al", "Al", "Al", "Al", "Al", "Al", "Ga", "Ga", "Ga", "Ga", "Ga", "Ga", "Ga", "Ga", "Ga", "Ga", "Ga", "Ga"], "cell": [[14.530355, 0.0, 0.0], [0.0, 2.991, 0.0], [5.887939, 0.0, 27.661146]], "positions": [[3.30967, 0.0, 0.994753], [6.710191, 0.0, 5.623185], [10.110712, 0.0, 10.251617], [10.526318, 1.4955, 0.982603], [13.926839, 1.4955, 5.611035], [2.797005, 1.4955, 10.239467], [12.834397, 0.0, 0.978918], [1.704563, 0.0, 5.60735], [5.105084, 0.0, 10.235782], [5.634833, 1.4955, 0.960119], [9.035354, 1.4955, 5.588551], [12.435875, 1.4955, 10.216983], [8.169045, 0.0, 1.182758], [11.569566, 0.0, 5.81119], [14.970087, 0.0, 10.439622], [0.830631, 1.4955, 1.227506], [4.231152, 1.4955, 5.855938], [7.631673, 1.4955, 10.48437], [9.8053, 0.0, 3.434029], [13.205821, 0.0, 8.062461], [16.606342, 0.0, 12.690893], [2.484956, 1.4955, 3.448202], [5.885477, 1.4955, 8.076634], [9.285998, 1.4955, 12.705066], [5.045554, 0.0, 3.590169], [8.446075, 0.0, 8.218601], [11.846596, 0.0, 12.847033], [12.34493, 1.4955, 3.650314], [15.745451, 1.4955, 8.278746], [4.615617, 1.4955, 12.907178], [14.651813, 0.0, 3.663766], [3.521979, 0.0, 8.292198], [6.9225, 0.0, 12.92063], [7.463234, 1.4955, 3.630323], [10.863755, 1.4955, 8.258755], [14.264276, 1.4955, 12.887187], [4.983233, 0.0, 0.006579], [8.383754, 0.0, 4.635011], [11.784275, 0.0, 9.263443], [12.187072, 1.4955, 0.017286], [1.057238, 1.4955, 4.645718], [4.457759, 1.4955, 9.27415], [12.986384, 0.0, 4.624654], [16.386905, 0.0, 9.253086], [5.257071, 0.0, 13.881518], [5.713188, 1.4955, 4.613588], [9.113709, 1.4955, 9.24202], [12.51423, 1.4955, 13.870452], [14.468438, 0.0, 1.803399], [3.338604, 0.0, 6.431831], [6.739125, 0.0, 11.060263], [7.278857, 1.4955, 1.768512], [10.679378, 1.4955, 6.396944], [14.079899, 1.4955, 11.025376], [3.368653, 0.0, 2.856913], [6.769174, 0.0, 7.485345], [10.169695, 0.0, 12.113777], [10.691898, 1.4955, 2.849924], [14.092419, 1.4955, 7.478356], [2.962585, 1.4955, 12.106788], [13.470348, 0.0, 14.858239], [16.875925, 0.0, 19.450189], [5.751147, 0.0, 24.042139], [6.20517, 1.4955, 14.858239], [9.610747, 1.4955, 19.450189], [13.016324, 1.4955, 24.042139], [8.535346, 0.0, 14.853131], [11.940923, 0.0, 19.445081], [15.3465, 0.0, 24.037031], [15.800524, 1.4955, 14.853131], [4.675746, 1.4955, 19.445081], [8.081323, 1.4955, 24.037031], [3.827524, 0.0, 15.062266], [7.233101, 0.0, 19.654216], [10.638678, 0.0, 24.246166], [11.092702, 1.4955, 15.062266], [14.498279, 1.4955, 19.654216], [17.903856, 1.4955, 24.246166], [5.450824, 0.0, 17.300276], [8.856401, 0.0, 21.892226], [12.261978, 0.0, 26.484176], [12.716002, 1.4955, 17.300276], [16.121579, 1.4955, 21.892226], [19.527156, 1.4955, 26.484176], [15.273357, 0.0, 17.509412], [18.678934, 0.0, 22.101362], [7.554156, 0.0, 26.693312], [8.00818, 1.4955, 17.509412], [11.413757, 1.4955, 22.101362], [14.819334, 1.4955, 26.693312], [10.338356, 0.0, 17.504303], [13.743933, 0.0, 22.096253], [17.14951, 0.0, 26.688203], [17.603533, 1.4955, 17.504303], [6.478755, 1.4955, 22.096253], [9.884332, 1.4955, 26.688203], [15.143199, 0.0, 13.896747], [4.018421, 0.0, 18.488697], [7.423998, 0.0, 23.080647], [7.878022, 1.4955, 13.896747], [11.283599, 1.4955, 18.488697], [14.689176, 1.4955, 23.080647], [8.665505, 0.0, 18.465795], [12.071082, 0.0, 23.057745], [15.476659, 0.0, 27.649695], [15.930682, 1.4955, 18.465795], [19.336259, 1.4955, 23.057745], [8.211481, 1.4955, 27.649695], [10.193531, 0.0, 15.638253], [13.599108, 0.0, 20.230203], [17.004685, 0.0, 24.822153], [17.458709, 1.4955, 15.638253], [6.333931, 1.4955, 20.230203], [9.739508, 1.4955, 24.822153], [13.615172, 0.0, 16.724289], [17.020749, 0.0, 21.316239], [5.895971, 0.0, 25.908189], [6.349995, 1.4955, 16.724289], [9.755572, 1.4955, 21.316239], [13.161149, 1.4955, 25.908189]]}, "structure_after_relaxing_A": {"symbols": ["O", "O", "O", "O", "O", "O", "O", "O", "O", "O", "O", "O", "O", "O", "O", "O", "O", "O", "O", "O", "O", "O", "O", "O", "O", "O", "O", "O", "O", "O", "O", "O", "O", "O", "O", "O", "Al", "Al", "Al", "Al", "Al", "Al", "Al", "Al", "Al", "Ga", "Ga", "Ga", "Ga", "Ga", "Ga", "Ga", "Ga", "Ga", "Ga", "Ga", "Ga", "Ga", "Ga", "Ga", "O", "O", "O", "O", "O", "O", "O", "O", "O", "O", "O", "O", "O", "O", "O", "O", "O", "O", "O", "O", "O", "O", "O", "O", "O", "O", "O", "O", "O", "O", "O", "O", "O", "O", "O", "O", "Al", "Al", "Al", "Al", "Al", "Al", "Al", "Al", "Al", "Al", "Al", "Al", "Ga", "Ga", "Ga", "Ga", "Ga", "Ga", "Ga", "Ga", "Ga", "Ga", "Ga", "Ga"], "cell": [[14.530355, 0.0, 0.0], [0.0, 2.991, 0.0], [5.887939, 0.0, 27.661146]], "positions": [[3.259714, -0.0, 0.985082], [6.710191, 0.0, 5.623185], [10.109813, -0.0, 10.248929], [10.537977, 1.4955, 0.982137], [13.926839, 1.4955, 5.611035], [2.795947, 1.4955, 10.23665], [12.865003, 0.0, 0.980614], [1.704563, 0.0, 5.60735], [5.102263, -0.0, 10.234827], [5.60797, 1.4955, 0.975395], [9.035354, 1.4955, 5.588551], [12.433096, 1.4955, 10.213532], [8.160672, -0.0, 1.182027], [11.569566, 0.0, 5.81119], [14.97022, -0.0, 10.435973], [0.888261, 1.4955, 1.201531], [4.231152, 1.4955, 5.855938], [7.630141, 1.4955, 10.480888], [9.802249, -0.0, 3.431021], [13.205821, 0.0, 8.062461], [16.608588, -0.0, 12.686802], [2.48746, 1.4955, 3.452356], [5.885477, 1.4955, 8.076634], [9.287543, 1.4955, 12.697273], [5.041096, -0.0, 3.586336], [8.446075, 0.0, 8.218601], [11.8552, -0.0, 12.835562], [12.34152, 1.4955, 3.653604], [15.745451, 1.4955, 8.278746], [4.613004, 1.4955, 12.903048], [14.656497, -0.0, 3.651509], [3.521979, 0.0, 8.292198], [6.919848, -0.0, 12.913806], [7.460008, 1.4955, 3.629537], [10.863755, 1.4955, 8.258755], [14.268602, 1.4955, 12.874775], [4.945663, 0.0, 0.026964], [8.383754, 0.0, 4.635011], [11.782197, -0.0, 9.259503], [12.207398, 1.4955, 0.021421], [1.057238, 1.4955, 4.645718], [4.45685, 1.4955, 9.270814], [12.986004, -0.0, 4.61796], [16.386905, 0.0, 9.253086], [5.254614, -0.0, 13.873938], [5.710606, 1.4955, 4.610834], [9.113709, 1.4955, 9.24202], [12.522678, 1.4955, 13.861942], [14.515727, -0.0, 1.781595], [3.338604, 0.0, 6.431831], [6.738076, -0.0, 11.053702], [7.267539, 1.4955, 1.767532], [10.679378, 1.4955, 6.396944], [14.077451, 1.4955, 11.01558], [3.363377, -0.0, 2.849444], [6.769174, 0.0, 7.485345], [10.175094, -0.0, 12.110005], [10.691418, 1.4955, 2.851144], [14.092419, 1.4955, 7.478356], [2.962131, 1.4955, 12.100572], [13.521513, 0.0, 14.86795], [16.875925, 0.0, 19.450189], [5.752089, 0.0, 24.044695], [6.193712, 1.4955, 14.858712], [9.610747, 1.4955, 19.450189], [13.017453, 1.4955, 24.044703], [8.5047, -0.0, 14.851098], [11.940923, 0.0, 19.445081], [15.349259, 0.0, 24.037994], [15.828615, 1.4955, 14.836761], [4.675746, 1.4955, 19.445081], [8.084025, 1.4955, 24.04066], [3.836357, 0.0, 15.063703], [7.233101, 0.0, 19.654216], [10.638148, 0.0, 24.24952], [11.034631, 1.4955, 15.087386], [14.498279, 1.4955, 19.654216], [17.904957, 1.4955, 24.249131], [5.453715, 0.0, 17.303109], [8.856401, 0.0, 21.892226], [12.26015, 0.0, 26.487494], [12.713363, 1.4955, 17.295789], [16.121579, 1.4955, 21.892226], [19.525166, 1.4955, 26.491321], [15.277563, 0.0, 17.512977], [18.678934, 0.0, 22.101362], [7.545082, 0.0, 26.705532], [8.011228, 1.4955, 17.506494], [11.413757, 1.4955, 22.101362], [14.821635, 1.4955, 26.697767], [10.333447, 0.0, 17.516238], [13.743933, 0.0, 22.096253], [17.151777, 0.0, 26.694821], [17.606451, 1.4955, 17.505243], [6.478755, 1.4955, 22.096253], [9.879989, 1.4955, 26.700415], [15.181433, -0.0, 13.876031], [4.018421, 0.0, 18.488697], [7.426187, 0.0, 23.084566], [7.85733, 1.4955, 13.891997], [11.283599, 1.4955, 18.488697], [14.690085, 1.4955, 23.083772], [8.66548, 0.0, 18.472857], [12.071082, 0.0, 23.057745], [15.478789, 0.0, 27.657588], [15.933442, 1.4955, 18.468546], [19.336259, 1.4955, 23.057745], [8.20321, 1.4955, 27.658897], [10.145765, 0.0, 15.659738], [13.599108, 0.0, 20.230203], [17.00575, 0.0, 24.828476], [17.47037, 1.4955, 15.639373], [6.333931, 1.4955, 20.230203], [9.741837, 1.4955, 24.832078], [13.620488, 0.0, 16.732025], [17.020749, 0.0, 21.316239], [5.89084, 0.0, 25.912245], [6.350493, 1.4955, 16.723046], [9.755572, 1.4955, 21.316239], [13.1618, 1.4955, 25.914053]]}}, "run_times": ["r²SCAN relaxation of a strained layer in the DFT code, 2 runs (20 atoms): 39 to 56 s each on 16 vCPUs (Intel Xeon).", "r²SCAN bands and permittivity of a strained layer in the DFT code, 2 runs (20 atoms): 48 to 58 s each on 16 vCPUs (AMD EPYC, Intel Xeon).", "r²SCAN, HSE06, dielectric-dependent hybrid and spin–orbit levels of a strained layer in the DFT code, 2 runs (20 atoms): 62 to 89 s each on 16 vCPUs (AMD EPYC, Intel Xeon).", "r²SCAN relaxation of the superlattice (120 atoms): 93 s on 16 vCPUs (Intel Xeon)."]}